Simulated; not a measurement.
{"step": "Si–Si + a free H atom → Si• + H–Si, or a bridge of H", "site": "a vacancy of O", "place": "5.0 Å into the amorphous SiO₂ from interface 1, orthorhombic HfO₂(100) under amorphous SiO₂", "stack": "orthorhombic HfO₂(100) on amorphous SiO₂", "series": ["the reactions of one O vacancy (at O149, a vacancy of O) in a stack of orthorhombic HfO₂(100) on amorphous SiO₂, by the reagent", "the step Si–Si + a free H atom → Si• + H–Si, or a bridge of H, at the O vacancy of amorphous SiO₂ in a stack of orthorhombic HfO₂(100) on amorphous SiO₂, by its depth at interface 1, orthorhombic HfO₂(100) under amorphous SiO₂", "Si–Si + a free H atom → Si• + H–Si, or a bridge of H, at the vacancy that O149 leaves in a stack of orthorhombic HfO₂(100) on amorphous SiO₂, and in stacks of the same bonding, by the share of Zr among Hf and Zr"], "model": "The clean cell has 261 atoms and is 11.3 × 11.3 Å in the plane. It repeats 13 Å of orthorhombic HfO₂ and 13 Å of amorphous SiO₂, with no vacuum. The periodic stack has 13 Å of orthorhombic HfO₂(100), at its own lattice, and 13 Å of amorphous SiO₂, with two abrupt interfaces and no hydrogen. The crystal's longest axis is normal to the interfaces, so it is polarised along them, and not across them. The glass was melted and quenched between the crystal's faces, with springs to keep the crystal whole, on the learned potential NEP89, and then annealed on the learned potential PET-MAD, while a restraint kept the layers from polarising along the normal. This one was chosen from 8 that r²SCAN relaxed, by their energies, gaps, built-in fields and odd coordinations. r²SCAN aged it by keeping whichever of 210 local disturbances lowered it, and relaxed its atoms and its period. It is one model of many possible local structures.", "method": "Plane-wave PAW DFT in our DFT code, with waves that fade out about a cutoff of 510 eV and end at 561, the one k-point (¼, ¼, ¼) and 0.01 eV of Gaussian smearing. A model of springs sketched routes for this step, with its possible partners and the sides from which they meet. A learned potential followed those, and proposed 2 routes. The meta-GGA r²SCAN took a single point at each one's top, and relaxed the ends of each, with all atoms free in a fixed lattice. It ran a climbing-image nudged elastic band of five inner images on 1 of them. The screened hybrid HSE06 then relaxed that route's ends and band again. The values in the double range-separated hybrid HISS and the long-range corrected hybrid LC-ωPBE are single points on HSE06's structures. The values in r²SCAN+rVV10 and the GGA RPBE are single points on r²SCAN's structures. The periodic images of each stage's fitted dipole are removed by this study's own model of layered dielectrics. Every functional's start, top and end were solved with a search for lower electronic states. This is one step at one site of one model, and another mechanism can be lower. The energies have no vibrations, tunnelling or temperature.", "known_errors": "Against 10 measured activation energies of H₂'s reaction with dangling bonds and of the H's loss, with zero-point terms, HSE06 was 0.35 eV off on average (16% of their size). That missed our marks, but beat predicting no change between like cases. The others' mean misses were: HISS 0.36 eV (17%), r²SCAN 0.39 eV (18%). At the Si and Ge of a channel, its barriers counted from H₂ in the gas were on average 0.33 eV too low (21%), and its energies to free an H atom 0.48 eV too high (18%). Some of the measured barriers count from H₂ dissolved in the oxide, which could move that first error by 0.1 eV (6%) either way. Those are all in Si, SiGe, SiC or SiO₂, and no other material's, passivant's or step's energy was checked. In 162 cases drawn at random, a wider search from another seed found a top over 0.1 eV lower in r²SCAN for 11, by up to 1.05 eV (65% of its barrier). In 124 cases, VASP's r²SCAN barrier on the same structures differed by 0.01 eV on average (0.9%). A site alone was relaxed once from the clean stack's structure, with no search for lower forms. ", "notes": ["In HSE06 and r²SCAN the program warned that an end may lie above its minimum, which would make the barrier from it too low.", "In HSE06 and r²SCAN an atom over 5 Å away moves by over 0.4 Å between the ends, so the energies may include a change in the stack itself.", "In HSE06 the path from the start has to climb at least 0.29 eV out of a well past the top, which is more than its barrier. So no rate is given that way.", "In HSE06 the path passes a well of at least 0.29 eV, so it is more than one step, and only one of its tops was climbed.", "In HSE06 the path dips at least 0.07 eV under its end on that side of the top, so the barrier from that dip is higher.", "In r²SCAN the start lies under 0.03 eV below the top, and so is hardly a minimum."], "conventions": "The reaction energy is the end's less the start's. Each is this route's own local minimum, with the reactants or the products side by side, and their lowest form can lie well under it. Atoms keep their numbers in the clean stack, but for added ones and the site's own H, which follow those, and z runs across the layers. Each near atom is given in one periodic image, so a bond may cross the cell's edge. An IAO charge is an atom's charge in our DFT code's intrinsic atomic orbitals.", "bonds_in_HSE06": {"broken": ["Si182–Si185"], "formed": ["Si185–H262"]}, "barrier_eV": {"HSE06": 0.05, "HISS": 0.06, "LC-ωPBE": 0.06, "r²SCAN": 0.0, "r²SCAN+rVV10": 0.0, "RPBE": 0.04}, "reverse_barrier_eV": {"HSE06": 1.32, "HISS": 1.32, "LC-ωPBE": 1.31, "r²SCAN": 1.44, "r²SCAN+rVV10": 1.45, "RPBE": 1.41}, "reaction_energy_eV": {"HSE06": -1.27, "HISS": -1.27, "LC-ωPBE": -1.25, "r²SCAN": -1.44, "r²SCAN+rVV10": -1.44, "RPBE": -1.37}, "eV over the neutral site alone and a free H atom": {"start": {"HSE06": 0.04, "HISS": 0.03, "LC-ωPBE": 0.05, "r²SCAN": -0.07, "r²SCAN+rVV10": -0.14, "RPBE": 0.14}, "top": {"HSE06": 0.09, "HISS": 0.09, "LC-ωPBE": 0.11, "r²SCAN": -0.06, "r²SCAN+rVV10": -0.14, "RPBE": 0.18}, "end": {"HSE06": -1.23, "HISS": -1.24, "LC-ωPBE": -1.2, "r²SCAN": -1.51, "r²SCAN+rVV10": -1.58, "RPBE": -1.23}}, "agreement_of_the_functionals": {"spread_of_the_barrier": "0.06 eV, where HSE06's barrier is 0.05 eV", "all_give_the_reaction_energy_one_sign": true}, "paths": {"HSE06": {"distance_along_it_angstrom": [0.0, 1.79, 2.97, 3.98, 5.21, 6.19, 7.15], "uncorrected_energy_eV": [0.0, 0.05, -0.83, -1.23, -1.34, -1.05, -1.27], "lengths_angstrom": {"Si182–Si185": [2.38, 2.39, 2.74, 3.12, 3.31, 3.21, 3.42], "Si185–H262": [4.02, 2.81, 2.48, 2.6, 2.7, 1.9, 1.47]}}, "r²SCAN": {"distance_along_it_angstrom": [0.0, 0.79, 2.06, 3.26, 4.56, 5.56, 6.65], "uncorrected_energy_eV": [0.0, 0.0, -0.4, -1.31, -1.49, -1.37, -1.44], "lengths_angstrom": {"Si182–Si185": [2.39, 2.39, 2.48, 3.09, 3.3, 3.32, 3.45], "Si185–H262": [3.64, 3.15, 2.47, 2.61, 2.72, 2.23, 1.47]}}}, "hydrogen's_vibrations_in_r²SCAN": {"moving_atoms_with_all_others_held": ["H262"], "harmonic_modes_per_cm": {"start": [97, 127, 307], "top": ["87i", 164, 381], "end": [809, 889, 2169]}, "zero_point_energy_to_add_eV": {"barrier": {"H": 0.001, "D": 0.001}, "reverse_barrier": {"H": -0.206, "D": -0.146}, "reaction_energy": {"H": 0.207, "D": 0.146}}}, "rates": {"about": "Estimates as (kT/h) exp(−barrier/kT), with any zero-point term above, and with no entropy or tunnelling. They are for atoms that already lie as at that end, so the supply of a reactant isn't in them. A barrier under 0.15 eV has none, nor has a path with no top between its ends, or an end that is held or that lies over a dip. The isotope ratio is from the harmonic partition functions of the modes above. An error of 0.1 eV is a factor of 18 at 125 °C, and of 6 at 400 °C.", "reverse at 125 °C": {"log10_per_second": {"HSE06": -1.2, "HISS": -1.2, "LC-ωPBE": -1.1, "r²SCAN": -2.7, "r²SCAN+rVV10": -2.8, "RPBE": -2.3}, "spread_in_decades": 1.7, "rate_over_that_with_D_for_every_moving_H": 4.3}, "reverse at 400 °C": {"log10_per_second": {"HSE06": 4.8, "HISS": 4.8, "LC-ωPBE": 4.9, "r²SCAN": 3.9, "r²SCAN+rVV10": 3.8, "RPBE": 4.1}, "spread_in_decades": 1.1, "rate_over_that_with_D_for_every_moving_H": 2.3}}, "electrons_in_HSE06": {"gap of orthorhombic HfO₂, eV": 6.03, "start": {"iao_charges": {"H262": 0.01, "Si182": 1.38, "Si185": 1.39}, "hirshfeld_spins": {"H262": 0.86}, "localised orbitals over the valence edge of orthorhombic HfO₂": [{"eV": 0.69, "spin": "down", "filling": 1.0, "largest_shares": {"Si182": 0.25, "Si185": 0.24, "O209": 0.11, "O210": 0.09}}, {"eV": 0.69, "spin": "up", "filling": 1.0, "largest_shares": {"Si182": 0.25, "Si185": 0.23, "O209": 0.11, "O210": 0.09}}]}, "top": {"iao_charges": {"H262": 0.01, "Si182": 1.36, "Si185": 1.39}, "hirshfeld_spins": {"H262": 0.74}, "localised orbitals over the valence edge of orthorhombic HfO₂": [{"eV": 0.64, "spin": "down", "filling": 1.0, "largest_shares": {"Si182": 0.23, "Si185": 0.21, "O209": 0.1, "O210": 0.08}}, {"eV": 1.14, "spin": "up", "filling": 1.0, "largest_shares": {"H262": 0.29, "Si185": 0.19, "Si182": 0.18, "O209": 0.08}}, {"eV": 5.87, "spin": "down", "filling": 0.0, "largest_shares": {"H262": 0.64}}]}, "end": {"iao_charges": {"H262": -0.18, "Si182": 1.36, "Si185": 1.58}, "hirshfeld_spins": {"Si182": 0.56, "O148": 0.09}, "localised orbitals over the valence edge of orthorhombic HfO₂": [{"eV": 2.97, "spin": "up", "filling": 1.0, "largest_shares": {"Si182": 0.46, "H262": 0.15, "O148": 0.1, "O211": 0.07}}, {"eV": 6.02, "spin": "down", "filling": 0.0, "largest_shares": {"Si182": 0.44, "H262": 0.15, "O148": 0.09, "O211": 0.07}}]}}, "ends_in_HSE06": {"start": [{"atom": "H262", "bonds_angstrom": {}}, {"atom": "Si182", "bonds_angstrom": {"O211": 1.602, "O148": 1.612, "O210": 1.629, "Si185": 2.38}, "bond_angles_degrees": [92.7, 104.6, 107.3, 107.5, 114.9, 126.5]}, {"atom": "Si185", "bonds_angstrom": {"O224": 1.61, "O209": 1.637, "O194": 1.647, "Si182": 2.38}, "bond_angles_degrees": [92.7, 105.2, 109.5, 110.4, 111.5, 124.5]}], "end": [{"atom": "H262", "bonds_angstrom": {"Si185": 1.474}}, {"atom": "Si182", "bonds_angstrom": {"O211": 1.614, "O210": 1.619, "O148": 1.636}, "bond_angles_degrees": [103.8, 108.9, 110.8]}, {"atom": "Si185", "bonds_angstrom": {"H262": 1.474, "O224": 1.601, "O209": 1.621, "O194": 1.632}, "bond_angles_degrees": [106.9, 108.0, 108.6, 109.2, 110.9, 113.1]}]}, "near_atoms_in_HSE06_angstrom": {"start": {"H262": [0.77, -0.26, 1.59], "O224": [2.19, 0.99, -0.88], "Si182": [-0.39, -0.85, -2.47], "O217": [-1.89, 1.9, 0.14], "O148": [-0.8, -2.06, -1.49], "Si185": [1.53, 0.54, -2.28], "O221": [-1.26, -2.34, 1.0], "O140": [-2.31, -0.02, 1.84], "O226": [-0.64, 2.34, -2.16], "Si173": [-0.79, -3.13, -0.3], "O211": [-1.74, -0.09, -2.88], "O146": [2.03, 2.26, 1.42], "Si184": [-2.12, -1.59, 2.1], "Si155": [-1.96, 2.64, -1.29], "Si156": [2.88, 2.1, 0.04], "O228": [0.68, -3.68, -0.03], "O206": [-3.72, -0.44, -1.25], "O209": [2.5, -0.56, -3.01], "O194": [1.46, 1.81, -3.32], "O258": [-1.24, -1.71, 3.46], "Si172": [-3.22, 0.4, -2.54], "O210": [0.18, -1.58, -3.81], "O234": [2.93, -2.79, 0.8], "Si181": [0.06, 2.57, -3.6], "O245": [3.33, -1.06, 2.8], "O215": [3.0, 3.54, -0.69], "Si162": [1.75, -1.42, -4.17], "O254": [1.76, -0.47, -5.47]}, "top, those over 0.1 Å from the start": {"H262": [0.0, 0.0, 0.0]}, "end, those over 0.1 Å from the start": {"H262": [0.76, 0.46, -1.54], "O224": [3.05, 1.4, -1.22], "Si182": [-0.78, -1.17, -2.31], "O217": [-1.83, 1.86, 0.01], "O148": [-1.49, -2.51, -1.72], "Si185": [1.96, 0.89, -2.28], "O221": [-1.42, -2.36, 0.91], "O140": [-1.93, 0.11, 1.89], "O226": [-0.64, 2.33, -2.28], "Si173": [-0.94, -3.2, -0.36], "O211": [-1.86, -0.21, -3.03], "O146": [2.27, 2.4, 1.21], "Si184": [-2.06, -1.48, 2.07], "Si155": [-1.96, 2.58, -1.42], "Si156": [3.35, 2.4, -0.02], "O228": [0.66, -3.13, -0.33], "O206": [-3.81, -0.41, -1.31], "O209": [2.55, -0.43, -3.03], "O194": [1.59, 2.01, -3.4], "Si172": [-3.31, 0.36, -2.63], "O210": [0.23, -1.58, -3.51], "O234": [2.9, -2.61, 0.82], "Si181": [0.11, 2.62, -3.67], "O215": [3.44, 3.9, -0.62], "Si162": [1.72, -1.35, -4.05], "O254": [1.61, -0.51, -5.44]}}, "other_routes_in_r²SCAN": ["Its start had the H atom bonded to the stack, and not free."], "run_times": ["r²SCAN relaxation in our DFT code (261 atoms): 95 s on 16 vCPUs (AMD EPYC).", "r²SCAN single point with a search for lower states in our DFT code, 5 runs (260 to 261 atoms): 261 to 1,214 s each on 16 vCPUs (AMD EPYC, Intel Xeon Platinum 8259CL).", "sketches of the reaction's routes from a model of springs: 3 s on 2 vCPUs (AMD EPYC).", "searches for saddles and their ends with a learned potential, and not DFT (261 atoms): 17 s on one shared H100.", "r²SCAN single point in our DFT code, 2 runs (261 atoms): 178 to 267 s each on 16 vCPUs (AMD EPYC, AMD EPYC 9755).", "r²SCAN relaxation of a reaction's end in our DFT code, 5 runs (260 to 261 atoms): 357 to 1,000 s each on 16 vCPUs (AMD EPYC, AMD EPYC 9755, Intel Xeon, Intel Xeon 6975P-C).", "r²SCAN elastic band in our DFT code (261 atoms): 2,322 s on 32 vCPUs (AMD EPYC).", "HSE06 relaxation in our DFT code (261 atoms): 481 s on 32 vCPUs (AMD EPYC).", "HSE06 single point with a search for lower states in our DFT code (261 atoms): 63 s on one H200.", "HSE06 relaxation of a reaction's end in our DFT code, 2 runs (261 atoms): 974 to 1,577 s each on 32 vCPUs (AMD EPYC, Intel Xeon).", "HSE06 elastic band in our DFT code (261 atoms): 395 s on one H100.", "HSE06 single point with a search for lower states in our DFT code, 4 runs (260 to 261 atoms): 55 to 73 s each on one H100.", "HSE06 relaxation of a reaction's end in our DFT code (260 atoms): 27 s on one H100.", "HISS single point with a search for lower states in our DFT code, 4 runs (260 to 261 atoms): 66 to 84 s each on one H100.", "HISS single point with a search for lower states in our DFT code (261 atoms): 75 s on one H200.", "RPBE single point with a search for lower states in our DFT code, 4 runs (260 to 261 atoms): 239 to 350 s each on 16 vCPUs (AMD EPYC, Intel Xeon).", "RPBE single point with a search for lower states in our DFT code (261 atoms): 12 s on one H100.", "r²SCAN+rVV10 single point with a search for lower states in our DFT code, 4 runs (260 to 261 atoms): 198 to 395 s each on 16 vCPUs (AMD EPYC).", "r²SCAN+rVV10 single point with a search for lower states in our DFT code (261 atoms): 14 s on one H100.", "LC-ωPBE single point with a search for lower states in our DFT code, 5 runs (260 to 261 atoms): 122 to 152 s each on one H100.", "r²SCAN displacements of hydrogen in our DFT code, 3 runs (261 atoms): 556 to 1,095 s each on 16 vCPUs (AMD EPYC, Intel Xeon 6975P-C)."]}